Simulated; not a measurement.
{"formula": "MgNi3B2", "space_group": "P6_422", "property": "core-level shift in X-ray photoemission", "of": {"line": "Mg 2p", "reference": "magnesium, in space group 194"}, "method": {"name": "r²SCAN without spin–orbit coupling, with a core electron lifted to the Fermi level on one atom in a supercell of 54 atoms, and the valence electrons relaxed (ΔSCF). Our own script subtracts the reference crystal's result", "program": "VASP 6.6.1", "known_error": "In our tests on 43 lines of metals it missed the measured shifts by 0.3 eV on average, and Pd's and Pt's in intermetallics were about 0.6 too high."}, "notes": ["A positive shift is a higher binding energy than the reference's. The initial-state part is from the level's depth in the ground state, and the screening part is positive where the hole is screened less well than in the reference. Satellites, vibrations and surfaces are left out.", "The level's depth is from the crystal's own cell, and the screening part from two runs of the supercell with the same settings, with the hole and without. There the hole's atom is a species of its own, and the others may have softer PAW files.", "The reference was calculated at its measured structure."], "values": {"binding_energy_from_the_fermi_level_eV": 49.51, "binding_energy_shift_eV": 0.01, "initial_state_part_eV": -0.51, "screening_part_eV": 0.52, "counted_from": "the Fermi level", "reference_counted_from": "the Fermi level"}, "structure": {"cell": {"a": 4.843, "c": 8.693}, "sites": [["Mg", "3a", 0, 0, 0], ["Ni", "3d", 0.5, 0, 0.5], ["Ni", "6f", 0.5, 0, 0.2076], ["B", "6i", 0.3868, 0.7736, 0]], "relaxed_in": "r²SCAN", "starting_structure": "a calculated one from the Materials Project"}, "ground_state": {"method": "r²SCAN", "program": "our DFT code", "energy_above_hull_meV_per_atom": 0, "magnetic_order": "none"}, "run_times": {"this_property": ["VASP, r²SCAN ground state with its core levels, 2 runs: 19 s (2 atoms, 5,733 k-points) and 3.7 min (18 atoms, 600 k-points) on 16 vCPUs (AMD EPYC).", "VASP, r²SCAN ΔSCF core-level binding energy from a ground state and a core-hole run, 2 runs: 2.1 min (36 atoms, 48 k-points) and 17 min (54 atoms, 4×4×4 k-mesh) on 16 vCPUs (AMD EPYC).", "Together these used 6.2 vCPU-hours.", "Its runs, timed or not, include those on its reference."]}}